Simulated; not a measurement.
{"formula": "Sc2PSe", "space_group": "R-3m", "property": "optical response and colour of a metal", "method": {"name": "r²SCAN", "program": "dft", "known_error": "In our tests on 21 metals, its reflectance near 633 nm missed the measured one by 4 percentage points in the median, but by 19 to 28 in copper, TiN and AuAl₂, and in an earlier test by 38 in VN."}, "notes": ["The spectrum is that of independent particles, without local fields or spin–orbit coupling. The free electrons' damping isn't calculated, but taken as 0.1 eV. The transitions between bands are smeared by 0.1 eV, and their lifetimes, which would smooth peaks and dips, are left out.", "A reflectance is a flat surface's at normal incidence, and the colour is that of its mirror reflection in daylight. They and ε are means over polarisations. The film is free-standing and has that mean ε, and the sunlight is AM1.5G. The sphere is far smaller than the wavelength, and a value for a range is a mean over photon energy.", "The lowest plasmon is taken as the first energy at which ε₁ rises through zero with an ε₂ under 2, or under 5 if that zero is sharp. The strongest peak of energy loss can lie far higher."], "caution": "The crystal's structure or ground state is in some doubt; see the notes after the results.", "structure": {"cell": {"a": 3.789, "c": 18.916}, "sites": [["Sc", "6c", 0, 0, 0.258], ["P", "3a", 0, 0, 0], ["Se", "3b", 0, 0, 0.5]], "relaxed_in": "r²SCAN", "starting_structure": "a calculated one from the Alexandria database"}, "values": {"unscreened_plasma_energy_of_free_electrons_eV": 4.41, "least_unscreened_plasma_energy_over_polarisations_eV": 3.47, "polarisation_of_plasmon_and_onset": "across c", "lowest_plasmon_eV": 1.51, "interband_onset_eV": null, "width_of_clear_window_above_plasmon_eV": 0.0, "reflectance_percent": {"450 nm": 32, "550 nm": 28, "633 nm": 25, "650 nm": 25}, "permittivity_at_633_nm": {"ε1": 5.3, "ε2": 5.4}, "interband_ε2": {"0.5 eV": 3.7, "0.75 eV": 1.3, "1 eV": 0.84, "1.25 eV": 8.4, "1.5 eV": 4.4, "2 eV": 5.2, "3 eV": 8.1, "5 eV": 9.9}, "colour_CIELAB": {"L*": 59, "a*": 0, "b*": -6, "C*": 6}, "sunlight_absorbed_by_an_opaque_piece_percent": 59, "daylight_through_a_10_nm_film_percent": 54, "width_of_hyperbolic_range_eV": 0.31, "absorption_of_a_small_sphere_in_water_um2_per_um3": {"400 to 700 nm": 12, "700 to 1350 nm": 15}, "mean_interband_ε2_from_800_to_2500_nm": 3.5}, "ground_state": {"method": "r²SCAN", "program": "dft", "energy_above_hull_meV_per_atom": 12, "magnetic_order": "none"}, "notes_on_the_results": {"notes": ["The free electrons' plasma energy is 4.41 eV (4.8 across c and 3.5 along c). The plasmon is given for light polarised across c, where the crystal conducts best. With the transitions between bands, the lowest plasmon lies at 1.51 eV, where that polarisation's ε₁ rises through zero and ε₂, with the free electrons' part, is 2.7. With such a loss a zero counts only if its width is under a fifth of its energy, and this one's width is 0.26 eV, which depends on the assumed damping. By axis, the lowest plasmons are: 1.51 eV across c and 0.85 eV along c.", "Up to 8 eV, the mean ε₂ of the transitions between bands has local peaks of 8.2 at 1.3 eV and 9.9 at 5.0 eV. For light polarised across c, the ε₂ of the transitions between bands is already over 1 at 0.3 eV, the lowest energy that is looked at, so no onset is given. It is over 1 at the plasmon, so no clear window, in which it would stay under 1, opens there.", "At 633 nm, depending on the polarisation, it reflects 23% across c and 30% along c, a contrast of 8 points by the unrounded values.", "Between 0.5 and 5 eV, a small sphere of it in water absorbs with its most prominent peak at 1.40 eV, where its cross-section for each volume is 29 μm² per μm³ and ε is −2.2 + 3.3i for the polarisation that absorbs most. By 5 eV that cross-section has risen further, to 40. The sphere's plasmon needs ε₁ near −3.5 and a small ε₂.", "From 0.89 eV to 1.20 eV the crystal is hyperbolic: ε₁ is negative for one polarisation and positive for another, and in both larger in size than ε₂. The loss matters least at 1.00 eV, where ε is −13 + 3.2i across c and 8.2 + 1.9i along c. Its lower end is set by the positive ε₁, and just beyond it ε is 1.7 + 2.1i along c. Its upper end is set by the positive ε₁, and just beyond it ε is 15 + 17i along c.", "The remaining notes are on the crystal's structure and ground state.", "The crystal lies 12 meV per atom above another structure of this formula, one built by analogy with a form of Sc₂AsSe, in space group P6_3/mmc."]}, "run_times": {"this_property": ["r²SCAN single point with independent-particle optics (4 atoms, 864 k-points, 34 empty bands, k·p interpolation between the k-points): 13 min on 4 vCPUs (AMD EPYC)."]}}